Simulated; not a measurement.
{"formula": "Ge", "space_group": "Fd-3m", "property": "the elastic constants, and the bulk, shear and Young's moduli", "method": {"name": "small strains, starting from the crystal as relaxed in revPBE", "program": "our DFT code", "run_in": "revPBE", "as_run": ["Our DFT code strained the relaxed crystal, in revPBE."], "in_general": "The cell is strained slightly along each independent direction, its atoms are relaxed, and the elastic constants are read from the stresses, in the ground state's own method and magnetic order. The moduli are Hill's means for a dense polycrystal at 0 K. They say how a perfect crystal gives at first, and nothing of when it yields or breaks. Our DFT code, VASP or ABINIT gives the forces and stresses, and our own scripts fit the constants to them. Outside our DFT code they also relax the atoms, and they correct VASP's stress for its cutoff."}, "notes": ["Our DFT code strained the relaxed crystal, in revPBE."], "structure": {"origin_choice": 2, "cell": {"a": 5.801}, "sites": [["Ge", "8a", 0.125, 0.125, 0.125]], "relaxed_in": "revPBE", "starting_structure": "a measured one from the Crystallography Open Database"}, "values": {"bulk_modulus_in_GPa": 55, "shear_modulus_in_GPa": 44, "Young's_modulus_in_GPa": 105}, "notes_on_the_results": {"notes": ["Elastic constants in GPa (atoms relaxed under strains of about 2%): C₁₁ = 99.6, C₁₂ = 33.4, C₄₄ = 54.0.", "A polycrystal, by Hill's mean: bulk modulus 55.5 GPa, shear modulus 44.4 GPa, Young's modulus 105 GPa, Poisson's ratio 0.18."]}, "run_times": {"this_calculation": ["Our DFT code, revPBE relaxation in a fixed cell for the elastic constants, 2 runs (2 atoms, 20×20×20 k-mesh, 3 steps): 8 to 27 s each on 16 vCPUs (Intel Xeon)."]}}